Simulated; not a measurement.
{"formula": "SrAg2F4", "space_group": "Cmmm", "property": "effective masses", "method": {"name": "r²SCAN without spin–orbit coupling or phonons, as the bare bands' conductivity masses, averaged over each edge's carriers at 300 K", "program": "The DFT code and BoltzTraP2 26.3.1"}, "notes": ["A carrier's mass is the harmonic mean over directions.", "The distance to the next band is the least at one k-point, among the states within 0.1 eV of the edge.", "Values are capped at 50 mₑ. A heavier mass is only rough, and the interpolation's noise can make it far too light.", "Coordinates of k are in the reciprocal axes of the conventional cell.", "The remaining notes are on the crystal's structure and ground state.", "r²SCAN puts Cu's and Ag's filled d levels too high, so such a compound's gap is typically 1 to 2 eV too narrow, and can close."], "caution": "Some of these results are doubtful; see the notes after them.", "values": {"electron_mass_mₑ": 0.46, "electron_masses_by_direction_mₑ": {"along c": 0.42, "along a": 0.48, "along b": 0.48}, "electron_density_of_states_mass_mₑ": 0.45, "effective_density_of_conduction_states_at_300_K_per_cm3": 7.7e+18, "conduction_bottom_at": "Γ", "distance_to_the_next_conduction_band_eV": 4.53, "hole_mass_mₑ": 2.5, "hole_masses_by_direction_mₑ": {"along c": 1.2, "along a": 2.6, "along b": "over 50"}, "hole_density_of_states_mass_mₑ": 5.6, "effective_density_of_valence_states_at_300_K_per_cm3": 3.3e+20, "valence_top_at": "zone-boundary point k = (0, 1, 0)", "distance_to_the_next_valence_band_eV": 0.08}, "structure": {"cell": {"a": 5.789, "b": 8.85, "c": 4.103}, "sites": [["Ag", "4i", 0, 0.2001, 0], ["Sr", "2c", 0.5, 0, 0.5], ["F", "4f", 0.25, 0.25, 0.5], ["F", "4g", 0.2706, 0, 0]], "relaxed_in": "r²SCAN", "starting_structure": "a calculated one from the Alexandria database"}, "ground_state": {"method": "r²SCAN", "program": "dft", "energy_above_hull_meV_per_atom": 80, "magnetic_order": "none"}, "notes_on_the_results": {"notes": ["Holes, whose edge lies at the zone-boundary point k = (0, 1, 0): 1.21 mₑ along c, 2.62 along a and 270 along b, with a harmonic mean of 2.47. Their density-of-states mass, with all bands and valleys, is 5.60 mₑ. At the edge's own wavevector, the next band lies 0.17 eV lower. Among the states within 0.1 eV of the edge, that vertical distance falls to about 0.08 eV.", "The gap of these bands, 1.57 eV, is well under HSE06's with spin–orbit coupling, 2.84, so their edges may be other states than the real ones, or have other shapes."], "on_the_method": {"known_error": "These bands' gap is far from HSE06's, which our tests don't cover, and a light band's mass can then be off by a factor of two or more."}}, "run_times": {"this_property": ["r²SCAN single point with band energies, 4 runs (7 atoms, 90 k-points): from 4 s (bands at 1 k-point) to 24 s (bands at 286 k-points) on 4 vCPUs (AMD EPYC), summing to 52 s.", "r²SCAN single point with band energies, 2 runs (7 atoms, 90 k-points, bands at 320 k-points): 6 to 8 s each on 16 vCPUs (AMD EPYC).", "BoltzTraP2, band interpolation and Boltzmann transport (7 atoms, 5 bands, 554 irreducible k-points): 11 s on 4 vCPUs (AMD EPYC).", "Together these used 7.9 vCPU-minutes."]}}